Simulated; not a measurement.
{"formula": "CaMgAg4Ga2", "space_group": "R-3m", "property": "electric field gradients and quadrupole couplings", "method": {"name": "r²SCAN", "program": "dft", "known_error": "In our tests on 74 crystals, 83 quadrupole couplings of various elements lay typically 10% from the measured ones, and within 25% four times in five, though small ones can be far off."}, "notes": ["The gradients are for atoms at rest. Vzz is the tensor's principal value of largest size. A coupling is the size of eQVzz/h, for the isotope's tabulated quadrupole moment Q (Stone, IAEA, INDC(NDS)-0833, 2021). A site's number counts its element's sites in the structure's order."], "caution": "Some of these results are doubtful; see the notes after them.", "values": {"sites": {"Ca": {"Vzz_1e21_V_per_m2": -0.47, "asymmetry": 0.0, "isotope": "43Ca", "quadrupole_coupling_size_MHz": 0.46, "highest_NQR_line_MHz": 0.098}, "Mg": {"Vzz_1e21_V_per_m2": 0.04}, "Ag1": {"Vzz_1e21_V_per_m2": null}, "Ag2": {"Vzz_1e21_V_per_m2": 8.94, "asymmetry": 0.0}, "Ga": {"Vzz_1e21_V_per_m2": 4.11, "asymmetry": 0.0, "Vzz_axis": "along c (towards a neighbouring Ag)", "isotope": "69Ga", "quadrupole_coupling_size_MHz": 17.0, "highest_NQR_line_MHz": 8.5}}}, "structure": {"cell": {"a": 4.582, "c": 24.943}, "sites": [["Ca", "3a", 0, 0, 0], ["Mg", "3b", 0, 0, 0.5], ["Ag", "6c", 0, 0, 0.1294], ["Ag", "6c", 0, 0, 0.3944], ["Ga", "6c", 0, 0, 0.2486]], "relaxed_in": "r²SCAN", "starting_structure": "a calculated one from the Alexandria database"}, "ground_state": {"method": "r²SCAN", "program": "dft", "energy_above_hull_meV_per_atom": 124, "magnetic_order": "none"}, "notes_on_the_results": {"notes": ["In 10²¹ V/m², Vzz comes out as +0.1 (asymmetry 0.00) at Ag1. That isn't given as a value, since it changes much with the k-points.", "By Löwdin's projections, Ga's p orbital along the axis of Vzz holds 0.97 electrons, and the two across it 1.00 each on average. These counts move charge from anions to cations, so they compare only between sites with like neighbours, and to about 0.03 electron. In our tests an imbalance of under 0.2 electron followed the gradient poorly.", "At Ca, Mg and Ag2, a coarser mesh of k-points may change the gradient by up to a quarter, or by 0.04 × 10²¹ V/m² where it is small.", "At Mg the asymmetry comes out as 0.00, and 25Mg's coupling and highest NQR line as 0.177 and 0.053 MHz. Only Vzz is given as a value, and it shows only that the gradient is near zero, since in a metal so small a one may be mostly the k-mesh's noise."]}, "run_times": {"this_property": ["r²SCAN single point with electric field gradients, 2 runs (8 atoms): 10 s (2,916 k-points) and 10 s (1,372 k-points) on 16 vCPUs.", "r²SCAN single point (8 atoms, 722 k-points): 47 s on 4 vCPUs (Intel Xeon).", "Together these used 8.5 vCPU-minutes."]}}